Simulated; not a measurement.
{"formula": "NiS", "space_group": "P6_3/mmc", "property": "the elastic constants, and the bulk, shear and Young's moduli", "method": {"name": "small strains, starting from the crystal as relaxed in BEEF-vdW", "program": "VASP 6.6.1", "run_in": "BEEF-vdW", "as_run": ["VASP strained the relaxed crystal, in BEEF-vdW."], "in_general": "The cell is strained slightly along each independent direction, its atoms are relaxed, and the elastic constants are read from the stresses, in the ground state's own method and magnetic order. The moduli are Hill's means for a dense polycrystal at 0 K. They say how a perfect crystal gives at first, and nothing of when it yields or breaks. Our DFT code, VASP or ABINIT gives the forces and stresses, and our own scripts fit the constants to them. Outside our DFT code they also relax the atoms, and they correct VASP's stress for its cutoff.", "caveats": ["The ground state's runs didn't search the filling of the open d or f shell, so a state of lower energy, perhaps with a gap, may have been missed."]}, "notes": ["VASP strained the relaxed crystal, in BEEF-vdW."], "structure": {"cell": {"a": 3.487, "c": 5.329}, "sites": [["Ni", "2a", 0, 0, 0], ["S", "2c", "1/3", "2/3", 0.25]], "relaxed_in": "BEEF-vdW", "starting_structure": "a measured one from the Crystallography Open Database"}, "values": {"bulk_modulus_in_GPa": 101, "shear_modulus_in_GPa": 29, "Young's_modulus_in_GPa": 79}, "notes_on_the_results": {"notes": ["Elastic constants in GPa (atoms relaxed under strains of about 2%, x along a and y in the plane of a and b): C₁₁ = 157, C₁₂ = 84.7, C₁₃ = 65.4, C₃₃ = 166, C₄₄ = 17.1.", "A polycrystal, by Hill's mean: bulk modulus 101 GPa, shear modulus 28.8 GPa, Young's modulus 79.0 GPa, Poisson's ratio 0.37."]}, "run_times": {"this_calculation": ["The learned potential PET-OMat, finite-difference Hessian to precondition DFT's relaxation, 5 runs (4 atoms): 1 to 11 s each on 4 vCPUs (AMD EPYC), summing to 25 s.", "VASP, BEEF-vdW relaxation in a fixed cell for the elastic constants, 5 runs (4 atoms, 6,174 k-points, spin-polarised): from 2.6 min (1 step) to 36 min (3 steps) on 16 vCPUs (Intel Xeon), summing to 64 min.", "Together these used 17 vCPU-hours."]}}